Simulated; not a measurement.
{"formula": "Cu2Br13", "space_group": "P-1", "property": "altermagnetism and spin splitting", "method": {"name": "r²SCAN+rVV10", "program": "dft", "known_error": "Its classing of a given order agreed with a second analysis for all 137 antiferromagnets in our tests, so it is as sure as the calculated order and structure."}, "notes": ["These values belong to the calculated collinear order, which may well not be the real one, and another order would have others.", "The remaining notes are on the crystal's structure and ground state.", "r²SCAN+rVV10 can choose the wrong magnetic order, or give one to a crystal that really has none."], "caution": "The crystal's structure or ground state is in some doubt; see the notes after the results.", "structure": {"cell": {"a": 8.097, "b": 7.576, "c": 7.872, "alpha": 100.2, "beta": 94.54, "gamma": 103.5}, "sites": [["Cu", "2i", 0.3237, 0.951, 0.3566], ["Br", "1a", 0, 0, 0], ["Br", "2i", 0.113, 0.113, 0.3229], ["Br", "2i", 0.1109, 0.4567, 0.7198], ["Br", "2i", 0.1933, 0.6256, 0.2483], ["Br", "2i", 0.4465, 0.5656, 0.6921], ["Br", "2i", 0.3877, 0.0375, 0.6853], ["Br", "2i", 0.5349, 0.7501, -0.0147]], "relaxed_in": "r²SCAN+rVV10", "starting_structure": "a calculated one from the Alexandria database"}, "values": {"is_altermagnet": false, "largest_spin_moment_within_a_sphere_μB": 0.28}, "ground_state": {"method": "r²SCAN+rVV10", "program": "dft", "energy_above_hull_meV_per_atom": 71, "magnetic_order": "antiferromagnetic", "kind_of_order_is_decided_in_this_method": false}, "notes_on_the_results": {"notes": ["In the calculated order, spins are parallel out to 6.58 Å, and opposed in all of the Cu–Cu pairs at 7.58 Å and in none at 7.63 Å. The real crystal's pattern can be another.", "It isn't an altermagnet, since a translation takes one spin's atoms to the other's, which makes the two spins' bands the same at every k-point. None of the orders that were searched is one.", "The remaining notes are on the crystal's structure and ground state.", "The crystal's relaxation moved far from the starting structure.", "The magnetic order is undecided, since the lowest states are too close to rank with confidence.", "In r²SCAN+rVV10, a gap as narrow as this crystal's is often half the real one, or less."]}}